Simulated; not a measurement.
{"series": "Ions by the loss of F from AlFX2, in the gas", "what_changes": "the ligand X", "about": "These values are gathered from the members' own records, and the series may have further members that aren't given here. A pair of members is compared in the methods that have both. The methods disagree on it if two put it in opposite orders, each by more than any stated margin, and it's otherwise too close to tell if one is within that margin. Signs are counted likewise. A percentage is null where the mean size is within the margin. Agreement between methods doesn't show that they're right.", "quantities": [{"quantity": "the threshold at 0 K of dissociative attachment, with the electron on what is lost, in eV", "methods_and_checks": ["A threshold is the least energy that an electron has to bring for the parts at rest, with no barrier or resonance calculated, and a negative one means that the step gives out energy. Single points in PySCF, in a triple-zeta basis with diffuse functions (quadruple zeta for CCSD(T)), on ωB97X-D3(BJ) structures, with a shared spin–orbit shift and, unless the value is vertical, zero-point energy. A member may never have been made. Each ion has the lowest form that any start reached. Other isomers weren't searched for, and may lie lower. Thresholds of attachment aren't checked against measurements."], "members": [{"member": "e⁻ + AlH2F → AlH2 + F⁻ (X = H)", "ωB97M-V": 3.49, "PBE0-D3(BJ)": 3.3, "r²SCAN-D4": 3.36, "B2GP-PLYP-D3(BJ)": 3.42, "CCSD(T)": 3.5}, {"member": "e⁻ + AlMe2F → AlMe2 + F⁻ (X = Me)", "ωB97M-V": 3.64, "PBE0-D3(BJ)": 3.44, "r²SCAN-D4": 3.5, "B2GP-PLYP-D3(BJ)": 3.53, "CCSD(T)": 3.62}, {"member": "e⁻ + AlFCl2 → AlCl2 + F⁻ (X = Cl)", "ωB97M-V": 3.28, "PBE0-D3(BJ)": 3.1, "r²SCAN-D4": 3.17, "B2GP-PLYP-D3(BJ)": 3.19, "CCSD(T)": 3.32}, {"member": "e⁻ + AlFBr2 → AlBr2 + F⁻ (X = Br)", "ωB97M-V": 3.21, "PBE0-D3(BJ)": 3.03, "r²SCAN-D4": 3.1, "B2GP-PLYP-D3(BJ)": 3.12, "CCSD(T)": 3.26}, {"member": "e⁻ + AlFI2 → AlI2 + F⁻ (X = I)", "ωB97M-V": 3.13, "PBE0-D3(BJ)": 2.95, "r²SCAN-D4": 3.02, "B2GP-PLYP-D3(BJ)": 3.03, "CCSD(T)": 3.17}, {"member": "e⁻ + AlF(NH2)2 → Al(NH2)2 + F⁻ (X = NH2, amido)", "ωB97M-V": 3.62, "PBE0-D3(BJ)": 3.39, "r²SCAN-D4": 3.45, "B2GP-PLYP-D3(BJ)": 3.49, "CCSD(T)": 3.57}, {"member": "e⁻ + AlF(OH)2 → Al(OH)2 + F⁻ (X = OH, hydroxo)", "ωB97M-V": 3.44, "PBE0-D3(BJ)": 3.25, "r²SCAN-D4": 3.3, "B2GP-PLYP-D3(BJ)": 3.36, "CCSD(T)": 3.46}], "agreement": {"margin": 0.05, "all methods": {"on_each_member's_sign": {"agree": 7, "disagree": 0}, "on_each_pair's_order": {"agree": 19, "disagree": 0, "too_close_to_tell": 2}}, "PBE0-D3(BJ) against ωB97M-V": {"on_each_member's_sign": {"agree": 7, "disagree": 0}, "on_each_pair's_order": {"agree": 19, "disagree": 0, "too_close_to_tell": 2}, "mean_difference": -0.193, "mean_absolute_difference_as_percent_of_the_mean_size": 5.7, "mean_absolute_difference_in_changes_between_members_as_percent_of_their_mean_size": 7.8}, "r²SCAN-D4 against ωB97M-V": {"on_each_member's_sign": {"agree": 7, "disagree": 0}, "on_each_pair's_order": {"agree": 19, "disagree": 0, "too_close_to_tell": 2}, "mean_difference": -0.13, "mean_absolute_difference_as_percent_of_the_mean_size": 3.8, "mean_absolute_difference_in_changes_between_members_as_percent_of_their_mean_size": 10.5}, "B2GP-PLYP-D3(BJ) against ωB97M-V": {"on_each_member's_sign": {"agree": 7, "disagree": 0}, "on_each_pair's_order": {"agree": 19, "disagree": 0, "too_close_to_tell": 2}, "mean_difference": -0.0957, "mean_absolute_difference_as_percent_of_the_mean_size": 2.8, "mean_absolute_difference_in_changes_between_members_as_percent_of_their_mean_size": 9.8}, "CCSD(T) against ωB97M-V": {"on_each_member's_sign": {"agree": 7, "disagree": 0}, "on_each_pair's_order": {"agree": 19, "disagree": 0, "too_close_to_tell": 2}, "mean_difference": 0.0129, "mean_absolute_difference_as_percent_of_the_mean_size": 1.0, "mean_absolute_difference_in_changes_between_members_as_percent_of_their_mean_size": 17.6}}}, {"quantity": "the threshold at 0 K of dissociative ionisation, in eV", "methods_and_checks": ["A threshold is the least energy that an electron has to bring for the parts at rest, with no barrier or resonance calculated, and a negative one means that the step gives out energy. Single points in PySCF, in a triple-zeta basis with diffuse functions (quadruple zeta for CCSD(T)), on ωB97X-D3(BJ) structures, with a shared spin–orbit shift and, unless the value is vertical, zero-point energy. A member may never have been made. Each ion has the lowest form that any start reached. Other isomers weren't searched for, and may lie lower. The check that follows covers only the members that are marked as within it. On 16 measured thresholds of dissociative ionisation (of halomethanes, three hydrides and three carbonyls), ωB97M-V is off by a mean of 0.25 eV (2.1%), which passes the limit of 3% that was set beforehand, as do its trends."], "members": [{"member": "e⁻ + AlH2F → AlH2⁺ + F + 2 e⁻ (X = H)", "ωB97M-V": 13.79, "PBE0-D3(BJ)": 13.74, "r²SCAN-D4": 13.93, "B2GP-PLYP-D3(BJ)": 13.83, "CCSD(T)": 13.94}, {"member": "e⁻ + AlMe2F → AlMe2⁺ + F + 2 e⁻ (X = Me)", "ωB97M-V": 12.97, "PBE0-D3(BJ)": 12.85, "r²SCAN-D4": 13.05, "B2GP-PLYP-D3(BJ)": 12.99, "CCSD(T)": 13.13}, {"member": "e⁻ + AlFCl2 → AlCl2⁺ + F + 2 e⁻ (X = Cl)", "ωB97M-V": 14.35, "PBE0-D3(BJ)": 14.26, "r²SCAN-D4": 14.42, "B2GP-PLYP-D3(BJ)": 14.36, "CCSD(T)": 14.49}, {"member": "e⁻ + AlFBr2 → AlBr2⁺ + F + 2 e⁻ (X = Br)", "ωB97M-V": 14.03, "PBE0-D3(BJ)": 13.9, "r²SCAN-D4": 14.07, "B2GP-PLYP-D3(BJ)": 14.0, "CCSD(T)": 14.15}, {"member": "e⁻ + AlFI2 → AlI2⁺ + F + 2 e⁻ (X = I)", "ωB97M-V": 13.61, "PBE0-D3(BJ)": 13.44, "r²SCAN-D4": 13.61, "B2GP-PLYP-D3(BJ)": 13.5, "CCSD(T)": 13.66}, {"member": "e⁻ + AlF(NH2)2 → Al(NH2)2⁺ + F + 2 e⁻ (X = NH2, amido)", "ωB97M-V": 13.42, "PBE0-D3(BJ)": 13.32, "r²SCAN-D4": 13.5, "B2GP-PLYP-D3(BJ)": 13.45, "CCSD(T)": 13.57}, {"member": "e⁻ + AlF(OH)2 → Al(OH)2⁺ + F + 2 e⁻ (X = OH, hydroxo)", "note": "Al(OH)2⁺ keeps 2 imaginary modes, of up to 89i cm⁻¹, which pushing the atoms that way didn't remove.", "ωB97M-V": 13.92, "PBE0-D3(BJ)": 13.86, "r²SCAN-D4": 14.0, "B2GP-PLYP-D3(BJ)": 13.94, "CCSD(T)": 14.05}], "agreement": {"margin": 0.05, "all methods": {"on_each_member's_sign": {"agree": 7, "disagree": 0}, "on_each_pair's_order": {"agree": 19, "disagree": 0, "too_close_to_tell": 2}}, "PBE0-D3(BJ) against ωB97M-V": {"on_each_member's_sign": {"agree": 7, "disagree": 0}, "on_each_pair's_order": {"agree": 20, "disagree": 0, "too_close_to_tell": 1}, "mean_difference": -0.103, "mean_absolute_difference_as_percent_of_the_mean_size": 0.7, "mean_absolute_difference_in_changes_between_members_as_percent_of_their_mean_size": 9.3}, "r²SCAN-D4 against ωB97M-V": {"on_each_member's_sign": {"agree": 7, "disagree": 0}, "on_each_pair's_order": {"agree": 21, "disagree": 0}, "mean_difference": 0.07, "mean_absolute_difference_as_percent_of_the_mean_size": 0.5, "mean_absolute_difference_in_changes_between_members_as_percent_of_their_mean_size": 9.0}, "B2GP-PLYP-D3(BJ) against ωB97M-V": {"on_each_member's_sign": {"agree": 7, "disagree": 0}, "on_each_pair's_order": {"agree": 20, "disagree": 0, "too_close_to_tell": 1}, "mean_difference": -0.00286, "mean_absolute_difference_as_percent_of_the_mean_size": 0.3, "mean_absolute_difference_in_changes_between_members_as_percent_of_their_mean_size": 10.2}, "CCSD(T) against ωB97M-V": {"on_each_member's_sign": {"agree": 7, "disagree": 0}, "on_each_pair's_order": {"agree": 21, "disagree": 0}, "mean_difference": 0.129, "mean_absolute_difference_as_percent_of_the_mean_size": 0.9, "mean_absolute_difference_in_changes_between_members_as_percent_of_their_mean_size": 7.2}}}, {"quantity": "the threshold at 0 K of dissociative attachment, with the electron on what remains, in eV", "methods_and_checks": ["A threshold is the least energy that an electron has to bring for the parts at rest, with no barrier or resonance calculated, and a negative one means that the step gives out energy. Single points in PySCF, in a triple-zeta basis with diffuse functions (quadruple zeta for CCSD(T)), on ωB97X-D3(BJ) structures, with a shared spin–orbit shift and, unless the value is vertical, zero-point energy. A member may never have been made. Each ion has the lowest form that any start reached. Other isomers weren't searched for, and may lie lower. Thresholds of attachment aren't checked against measurements."], "members": [{"member": "e⁻ + AlH2F → AlH2⁻ + F (X = H)", "ωB97M-V": 5.72, "PBE0-D3(BJ)": 5.53, "r²SCAN-D4": 5.72, "B2GP-PLYP-D3(BJ)": 5.84, "CCSD(T)": 5.73}, {"member": "e⁻ + AlMe2F → AlMe2⁻ + F (X = Me)", "ωB97M-V": 6.05, "PBE0-D3(BJ)": 5.88, "r²SCAN-D4": 6.07, "B2GP-PLYP-D3(BJ)": 6.08, "CCSD(T)": 5.98}, {"member": "e⁻ + AlFCl2 → AlCl2⁻ + F (X = Cl)", "ωB97M-V": 4.19, "PBE0-D3(BJ)": 4.09, "r²SCAN-D4": 4.37, "B2GP-PLYP-D3(BJ)": 4.3, "CCSD(T)": 4.32}, {"member": "e⁻ + AlFBr2 → AlBr2⁻ + F (X = Br)", "ωB97M-V": 3.96, "PBE0-D3(BJ)": 3.87, "r²SCAN-D4": 4.15, "B2GP-PLYP-D3(BJ)": 4.07, "CCSD(T)": 4.1}, {"member": "e⁻ + AlFI2 → AlI2⁻ + F (X = I)", "ωB97M-V": 3.7, "PBE0-D3(BJ)": 3.63, "r²SCAN-D4": 3.9, "B2GP-PLYP-D3(BJ)": 3.84, "CCSD(T)": 3.86}, {"member": "e⁻ + AlF(NH2)2 → Al(NH2)2⁻ + F (X = NH2, amido)", "ωB97M-V": 5.83, "PBE0-D3(BJ)": 5.67, "r²SCAN-D4": 5.86, "B2GP-PLYP-D3(BJ)": 5.89, "CCSD(T)": 5.83}, {"member": "e⁻ + AlF(OH)2 → Al(OH)2⁻ + F (X = OH, hydroxo)", "ωB97M-V": 5.28, "PBE0-D3(BJ)": 5.15, "r²SCAN-D4": 5.36, "B2GP-PLYP-D3(BJ)": 5.38, "CCSD(T)": 5.34}], "agreement": {"margin": 0.05, "all methods": {"on_each_member's_sign": {"agree": 7, "disagree": 0}, "on_each_pair's_order": {"agree": 20, "disagree": 0, "too_close_to_tell": 1}}, "PBE0-D3(BJ) against ωB97M-V": {"on_each_member's_sign": {"agree": 7, "disagree": 0}, "on_each_pair's_order": {"agree": 21, "disagree": 0}, "mean_difference": -0.13, "mean_absolute_difference_as_percent_of_the_mean_size": 2.6, "mean_absolute_difference_in_changes_between_members_as_percent_of_their_mean_size": 4.7}, "r²SCAN-D4 against ωB97M-V": {"on_each_member's_sign": {"agree": 7, "disagree": 0}, "on_each_pair's_order": {"agree": 21, "disagree": 0}, "mean_difference": 0.1, "mean_absolute_difference_as_percent_of_the_mean_size": 2.0, "mean_absolute_difference_in_changes_between_members_as_percent_of_their_mean_size": 8.8}, "B2GP-PLYP-D3(BJ) against ωB97M-V": {"on_each_member's_sign": {"agree": 7, "disagree": 0}, "on_each_pair's_order": {"agree": 20, "disagree": 0, "too_close_to_tell": 1}, "mean_difference": 0.0957, "mean_absolute_difference_as_percent_of_the_mean_size": 1.9, "mean_absolute_difference_in_changes_between_members_as_percent_of_their_mean_size": 3.7}, "CCSD(T) against ωB97M-V": {"on_each_member's_sign": {"agree": 7, "disagree": 0}, "on_each_pair's_order": {"agree": 21, "disagree": 0}, "mean_difference": 0.0614, "mean_absolute_difference_as_percent_of_the_mean_size": 1.6, "mean_absolute_difference_in_changes_between_members_as_percent_of_their_mean_size": 8.8}}}]}